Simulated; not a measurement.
{"material": "amorphous SiO₂/largely crystalline HfO₂ with an oxide layer of 75% Sc and 25% Mg", "family": "dipole layers between amorphous silica and largely crystalline hafnia", "design": {"dopant": "Mg", "codopant": "Sc", "share": 75}, "added_cations_1e14_per_cm2": {"Mg": 1.81, "Sc": 5.44}, "method": "Learned potentials made this structure. NEP89 quenched the two films, and PET-MAD relaxed them, and then, with every mass set to 25 u, melted the middle of the stack at 5000 K, held it at 3200 K for 4.5 ps, cooled it to 1400 K in 9 ps and then to 100 K, and relaxed it. r²SCAN at 500 eV (PAW, Γ point, dipole correction) then relaxed it for up to 12 steps, towards 0.12 eV/Å. Atoms tagged 0 stayed where the potentials put them, and those tagged 2 moved as one body. The undoped stacks' and crystalline oxides' values were calculated beforehand in the DFT code, with the same PAW files. A threshold shift is the vacuum step of a blank, which is the same stack with a layer of HfO₂, less this stack's.", "check_against_measurements": "This method missed its check: for six elements, differences between mean shifts were 0.32 V off, where 0.25 was allowed and predicting no change gives 0.44. That supports a large change's direction, and not its size. The other quantities are unchecked. Measured with Sc alone, in other stacks: −0.05 V for a whole film of its oxide, with fixed charge taken out (Adachi et al., ECS Transactions 11(4), 157, 2007).", "limits": "There is no silicon channel, gate metal or fixed charge, and the layer was put at the interface by hand. The potentials have no explicit long-range electrostatics. PET-MAD's energies favour large dipoles more than r²SCAN's do, so it probably exaggerates differences between layers. The slab's free faces can set its gap. The melt's height is fixed by an assumed volume for each oxide, which the added thickness mostly repeats.", "note": "This is one small glass. Its step scatters from glass to glass by 0.6 to 1.2 V, depending on the layer, so only the mean of many is a prediction. A state's shares are as the DFT code divides it among the atoms, and another division would give other shares.", "zero_of_the_shifts": "The blank only adds HfO₂ to HfO₂, which should shift nothing, yet its vacuum step lies 0.26 ± 0.05 V from that of the stack with no layer, for an unknown cause. So the zero of these shifts is unsure by about that much, and those from the blank were mostly more negative than the measured ones. This layer's mean shift is negative from the blank and positive from the stack with no layer, so the calculation doesn't show which way it moves a threshold.", "threshold_shift_of_all_cells_V": {"mean": -0.183, "standard_error": 0.07, "cells": 128, "mean_from_the_stack_with_no_layer": 0.082}, "r2SCAN": {"vacuum_step_hafnia_less_silica_eV": -1.235, "slab_gap_eV": 3.515, "highest_filled_state_shares": {"O": 0.95, "Si": 0.04, "Hf": 0.0, "Mg": 0.01, "Sc": 0.0}, "lowest_empty_state_shares": {"O": 0.38, "Si": 0.01, "Hf": 0.41, "Mg": 0.0, "Sc": 0.19}, "threshold_shift_V": 0.237, "largest_force_left_eV_per_angstrom": 0.08, "dopants": {"Mg": {"effective_coordination_number": 4.12, "oxygen_bond_angstrom": 2.0, "share_of_its_oxygens_on_Si": 0.56, "share_of_its_oxygens_on_Hf": 0.56}, "Sc": {"effective_coordination_number": 4.75, "oxygen_bond_angstrom": 2.058, "share_of_its_oxygens_on_Si": 0.46, "share_of_its_oxygens_on_Hf": 0.62}}, "Si_O_Si_bridges": 41, "oxygens_on_one_Si": 14, "O_O_bonds": 0}, "structure_from_the_learned_potentials": {"cell_angstrom": [10.5, 10.5, 29.0], "elements": "O O Si Si Si Si O Si O O O Si O O O O O O O O Si Si Si Si O O O O O O O Si O O O O O O Si O Si O O O Si Si Si Si O O Si Si Si O O O Si O O O O O O Si Si Si O O O O O O Hf O O O Hf O Hf O O Hf Hf O Hf O O O O Hf O Hf Hf O O O O O O O O O O O O O O O O Hf O O Hf Hf O Hf O O O O Hf Hf Hf O Hf Hf Hf Hf O O O O O O Hf O O O O Hf Hf O O Hf O Mg Sc O O O O Sc Sc O O Sc O Sc O O Mg O Sc", "tags": "0100001111100111010100100100001000100110110110111110111110110001001100001121112222212221222111221122212121111112122221121212122112112221121121211111111111111111111", "positions_angstrom": [[1.488, 1.186, 7.242], [3.634, 1.358, 10.292], [5.208, 3.607, 6.586], [2.001, 6.512, 8.806], [0.108, 1.765, 7.936], [2.524, 10.424, 7.016], [10.308, 6.863, 11.028], [8.104, 0.841, 11.995], [3.349, 3.045, 12.363], [5.074, 0.265, 15.097], [7.204, 4.23, 13.169], [10.142, 4.735, 8.236], [2.964, 9.984, 8.534], [0.843, 9.343, 10.532], [6.994, 0.348, 13.124], [6.151, 8.432, 16.432], [0.076, 7.246, 5.442], [7.89, 6.076, 11.49], [6.92, 10.474, 6.454], [5.233, 9.564, 10.149], [5.449, 0.636, 6.788], [6.545, 5.991, 6.727], [6.663, 5.009, 11.848], [3.738, 6.014, 6.45], [5.057, 3.62, 8.202], [6.585, 4.082, 10.513], [7.717, 6.801, 5.971], [5.443, 2.107, 6.109], [2.614, 6.814, 5.618], [1.752, 9.341, 6.084], [2.264, 7.112, 10.31], [5.653, 4.68, 9.265], [9.348, 0.839, 7.427], [1.266, 7.563, 7.81], [7.389, 8.692, 11.226], [9.539, 5.99, 7.415], [3.376, 6.123, 8.036], [5.336, 8.82, 13.571], [9.381, 5.529, 11.076], [9.103, 8.836, 6.557], [5.461, 10.446, 13.534], [0.239, 1.375, 9.564], [10.342, 3.314, 7.456], [9.581, 0.142, 11.784], [8.727, 3.666, 13.29], [9.23, 7.217, 6.371], [3.189, 1.532, 11.85], [6.95, 7.038, 16.089], [4.439, 5.254, 10.099], [9.312, 4.691, 9.67], [0.43, 0.398, 10.899], [4.172, 0.146, 9.413], [1.936, 6.931, 13.96], [9.75, 4.57, 12.351], [7.234, 3.422, 17.017], [3.109, 7.482, 14.889], [1.056, 7.886, 11.182], [7.96, 9.428, 8.651], [1.622, 1.012, 11.847], [7.346, 0.718, 10.562], [6.523, 4.466, 6.16], [3.907, 4.44, 6.023], [3.986, 0.092, 6.268], [6.948, 9.684, 10.04], [1.427, 7.761, 6.194], [8.323, 10.082, 7.225], [9.307, 3.588, 14.807], [5.549, 6.056, 12.402], [5.176, 6.732, 6.26], [1.083, 5.178, 8.846], [6.45, 5.825, 8.378], [5.37, 0.556, 8.407], [0.615, 6.878, 19.409], [5.842, 6.04, 19.759], [7.523, 4.284, 21.736], [9.963, 1.187, 15.598], [3.286, 3.87, 14.198], [9.243, 0.389, 19.963], [7.524, 8.065, 23.115], [0.529, 6.818, 21.533], [4.024, 4.29, 21.745], [5.774, 5.4, 22.019], [4.022, 8.068, 23.12], [9.512, 8.084, 19.453], [5.774, 0.156, 22.027], [0.524, 4.289, 21.745], [9.273, 1.519, 23.507], [9.365, 8.968, 16.499], [2.273, 1.524, 23.515], [4.023, 2.82, 23.139], [5.774, 1.521, 23.505], [2.035, 4.303, 17.907], [5.366, 4.122, 17.059], [0.424, 0.157, 18.004], [2.274, 9.216, 23.552], [2.274, 3.968, 23.558], [5.64, 3.028, 19.148], [2.281, 0.382, 19.853], [9.27, 3.964, 23.557], [0.526, 9.543, 21.735], [4.016, 1.57, 21.552], [2.023, 4.382, 15.722], [2.272, 6.773, 23.498], [2.525, 10.017, 16.164], [7.522, 1.566, 21.55], [2.072, 2.894, 19.458], [2.233, 5.515, 19.83], [3.628, 2.814, 17.504], [4.798, 3.291, 15.301], [8.851, 2.391, 16.926], [9.292, 5.633, 19.942], [4.012, 6.819, 21.534], [7.746, 6.805, 19.384], [0.526, 8.066, 23.12], [5.776, 9.212, 23.547], [2.274, 0.162, 22.032], [7.524, 9.539, 21.728], [7.181, 8.712, 18.958], [2.284, 8.058, 19.79], [4.022, 9.543, 21.735], [2.413, 9.45, 18.313], [0.524, 2.819, 23.139], [3.942, 1.799, 19.356], [9.275, 6.769, 23.487], [0.425, 1.689, 19.373], [9.274, 5.4, 22.019], [2.273, 5.406, 22.024], [3.925, 6.728, 19.358], [5.772, 0.494, 19.887], [5.777, 3.966, 23.558], [7.719, 0.824, 17.764], [9.111, 2.702, 18.972], [5.772, 6.772, 23.485], [0.525, 1.571, 21.552], [7.524, 2.817, 23.135], [3.827, 5.344, 17.889], [1.045, 8.103, 17.555], [9.272, 9.209, 23.545], [4.107, 0.371, 17.928], [7.255, 1.897, 19.505], [9.275, 0.156, 22.028], [4.124, 8.292, 18.072], [7.522, 6.812, 21.531], [8.886, 9.621, 18.366], [4.254, 0.59, 12.658], [5.68, 9.61, 18.194], [6.848, 7.662, 12.83], [8.626, 2.26, 12.525], [2.589, 5.601, 13.202], [0.472, 2.854, 17.33], [7.642, 7.168, 14.627], [3.685, 1.322, 16.054], [4.345, 8.741, 15.578], [5.87, 5.825, 16.19], [0.536, 6.843, 14.743], [0.446, 10.052, 16.019], [8.094, 6.647, 17.267], [0.679, 2.876, 15.317], [2.372, 2.069, 14.659], [1.658, 7.962, 12.671], [3.713, 6.05, 11.576], [0.493, 5.636, 17.78], [10.132, 7.003, 16.45]]}, "structure_after_r2SCAN": {"cell_angstrom": [10.5, 10.5, 29.0], "elements": "O O Si Si Si Si O Si O O O Si O O O O O O O O Si Si Si Si O O O O O O O Si O O O O O O Si O Si O O O Si Si Si Si O O Si Si Si O O O Si O O O O O O Si Si Si O O O O O O Hf O O O Hf O Hf O O Hf Hf O Hf O O O O Hf O Hf Hf O O O O O O O O O O O O O O O O Hf O O Hf Hf O Hf O O O O Hf Hf Hf O Hf Hf Hf Hf O O O O O O Hf O O O O Hf Hf O O Hf O Mg Sc O O O O Sc Sc O O Sc O Sc O O Mg O Sc", "tags": "0100001111100111010100100100001000100110110110111110111110110001001100001121112222212221222111221122212121111112122221121212122112112221121121211111111111111111111", "positions_angstrom": [[1.488, 1.186, 7.242], [3.61, 1.389, 10.214], [5.208, 3.607, 6.586], [2.001, 6.512, 8.806], [0.108, 1.765, 7.936], [2.524, 10.424, 7.016], [10.276, 6.923, 10.933], [8.087, 0.925, 11.934], [3.284, 3.168, 12.118], [5.079, 0.324, 14.997], [7.117, 4.333, 13.106], [10.142, 4.735, 8.236], [2.964, 9.984, 8.534], [0.756, 9.412, 10.407], [6.988, 0.408, 13.051], [6.088, 8.511, 16.112], [0.076, 7.246, 5.442], [7.824, 6.15, 11.38], [6.92, 10.474, 6.454], [5.239, 9.59, 10.169], [5.449, 0.636, 6.788], [6.545, 5.991, 6.727], [6.593, 5.097, 11.777], [3.738, 6.014, 6.45], [5.057, 3.62, 8.202], [6.57, 4.08, 10.505], [7.717, 6.801, 5.971], [5.443, 2.107, 6.109], [2.614, 6.814, 5.618], [1.752, 9.341, 6.084], [2.248, 7.195, 10.268], [5.653, 4.68, 9.265], [9.348, 0.839, 7.427], [1.266, 7.563, 7.81], [7.459, 8.788, 11.174], [9.539, 5.99, 7.415], [3.376, 6.123, 8.036], [5.254, 8.908, 13.38], [9.327, 5.608, 11.009], [9.103, 8.836, 6.557], [5.444, 10.525, 13.433], [0.219, 1.454, 9.558], [10.342, 3.314, 7.456], [9.573, 0.239, 11.768], [8.631, 3.781, 13.196], [9.23, 7.217, 6.371], [3.158, 1.617, 11.757], [6.88, 7.127, 15.804], [4.463, 5.306, 10.091], [9.285, 4.712, 9.644], [0.407, 0.454, 10.856], [4.172, 0.146, 9.413], [1.84, 7.004, 13.769], [9.687, 4.668, 12.296], [7.122, 3.548, 16.827], [2.988, 7.483, 14.762], [1.0, 7.975, 11.083], [7.96, 9.428, 8.651], [1.62, 1.024, 11.793], [7.346, 0.792, 10.491], [6.523, 4.466, 6.16], [3.907, 4.44, 6.023], [3.986, 0.092, 6.268], [6.955, 9.751, 10.0], [1.427, 7.761, 6.194], [8.323, 10.082, 7.225], [9.184, 3.749, 14.719], [5.505, 6.164, 12.346], [5.176, 6.732, 6.26], [1.083, 5.178, 8.846], [6.45, 5.825, 8.378], [5.37, 0.556, 8.407], [0.501, 7.076, 19.018], [5.734, 6.26, 19.375], [7.423, 4.521, 21.35], [9.918, 1.336, 15.265], [3.242, 4.019, 13.924], [9.154, 0.606, 19.581], [7.424, 8.302, 22.729], [0.428, 7.055, 21.147], [3.923, 4.526, 21.359], [5.674, 5.637, 21.633], [3.921, 8.305, 22.735], [9.416, 8.299, 19.101], [5.674, 0.393, 21.642], [0.423, 4.526, 21.359], [9.173, 1.756, 23.122], [9.248, 9.126, 16.128], [2.172, 1.761, 23.129], [3.923, 3.057, 22.753], [5.673, 1.758, 23.119], [1.936, 4.494, 17.564], [5.26, 4.268, 16.772], [0.34, 0.322, 17.637], [2.173, 9.453, 23.166], [2.173, 4.205, 23.172], [5.493, 3.255, 18.835], [2.159, 0.594, 19.485], [9.17, 4.201, 23.171], [0.426, 9.78, 21.349], [3.916, 1.808, 21.166], [1.942, 4.529, 15.398], [2.172, 7.01, 23.112], [2.435, 10.148, 15.804], [7.422, 1.803, 21.164], [1.981, 3.111, 19.136], [2.132, 5.736, 19.445], [3.513, 2.981, 17.162], [4.743, 3.398, 15.007], [8.773, 2.575, 16.582], [9.202, 5.858, 19.563], [3.911, 7.056, 21.149], [7.644, 7.039, 19.042], [0.425, 8.303, 22.734], [5.675, 9.449, 23.161], [2.173, 0.399, 21.647], [7.423, 9.776, 21.343], [7.091, 8.927, 18.581], [2.192, 8.268, 19.412], [3.921, 9.78, 21.349], [2.277, 9.645, 17.959], [0.423, 3.056, 22.754], [3.823, 2.002, 19.009], [9.174, 7.006, 23.101], [0.347, 1.882, 18.998], [9.173, 5.637, 21.633], [2.173, 5.643, 21.638], [3.822, 6.935, 18.966], [5.691, 0.717, 19.496], [5.676, 4.203, 23.172], [7.633, 0.996, 17.394], [9.038, 2.898, 18.612], [5.671, 7.009, 23.1], [0.425, 1.808, 21.166], [7.423, 3.054, 22.75], [3.732, 5.53, 17.524], [0.91, 8.285, 17.186], [9.172, 9.446, 23.159], [3.972, 0.544, 17.609], [7.148, 2.135, 19.104], [9.175, 0.393, 21.642], [4.015, 8.483, 17.647], [7.421, 7.049, 21.145], [8.809, 9.825, 17.996], [4.254, 0.753, 12.601], [5.612, 9.845, 17.804], [6.818, 7.77, 12.706], [8.567, 2.363, 12.456], [2.515, 5.741, 12.938], [0.432, 2.989, 17.012], [7.715, 7.242, 14.415], [3.612, 1.447, 15.741], [4.211, 8.79, 15.398], [5.802, 5.92, 15.824], [0.394, 6.857, 14.431], [0.357, 10.168, 15.651], [7.994, 6.75, 16.987], [0.63, 3.004, 15.011], [2.315, 2.216, 14.359], [1.601, 8.142, 12.562], [3.73, 6.27, 11.459], [0.381, 5.804, 17.408], [9.948, 7.142, 16.092]]}, "run_times": ["melt and quench of 2 cells with the learned potential PET-MAD, 64 runs (163 atoms): 2,967 to 6,470 s each on 4 vCPUs (AMD EPYC, Intel Xeon).", "r²SCAN relaxation, 128 runs (163 atoms): 99 to 826 s each on 16 vCPUs (AMD EPYC, Intel Xeon).", "HSE06 single point, 4 runs (163 atoms): 669 to 952 s each on 16 vCPUs (Intel Xeon)."]}